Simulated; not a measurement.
{"formula": "BiAlCl6", "space_group": "P2_1/c", "property": "electric field gradients and quadrupole couplings", "method": {"name": "r²SCAN+rVV10", "program": "dft", "known_error": "In our tests on 74 crystals, 83 quadrupole couplings of various elements lay typically 10% from the measured ones, and within 25% four times in five, though small ones can be far off."}, "notes": ["The gradients are for atoms at rest. Vzz is the tensor's principal value of largest size. A coupling is the size of eQVzz/h, for the isotope's tabulated quadrupole moment Q (Stone, IAEA, INDC(NDS)-0833, 2021, and for Bi arXiv:2503.19488). A site's number counts its element's sites in the structure's order. The gradients are calculated with harder PAW data than usual, which can change the gradients at elements other than Bi by about a tenth.", "Spin–orbit coupling is left out, which can move the gradients at and beside Bi. In our tests it moved some heavy elements' by next to nothing, and Bi's in Bi₂Se₃ by over half.", "The remaining notes are on the crystal's structure and ground state.", "Without spin–orbit coupling, the gap in r²SCAN+rVV10 of a compound of Pb, Bi or Po can be far wider than the real one, as it is in PbTe and Bi₂Te₃.", "With spin–orbit coupling a gap in r²SCAN+rVV10 is usually too narrow, so it needn't be nearer the real one than the gap without."], "caution": "Some of these results are doubtful; see the notes after them.", "structure": {"cell": {"a": 7.638, "b": 11.821, "c": 10.083, "beta": 93.3}, "sites": [["Bi", "4e", 0.1896, 0.0375, 0.1518], ["Al", "4e", 0.5014, 0.2296, 0.7769], ["Cl", "4e", 0.0171, 0.571, 0.178], ["Cl", "4e", 0.009, 0.6379, 0.5432], ["Cl", "4e", 0.2539, 0.2109, 0.6665], ["Cl", "4e", 0.2814, 0.6632, 0.8261], ["Cl", "4e", 0.4799, 0.5938, 0.1752], ["Cl", "4e", 0.506, 0.1304, 0.9555]], "relaxed_in": "r²SCAN+rVV10", "starting_structure": "a measured one from the Crystallography Open Database"}, "values": {"sites": {"Bi": {"Vzz_1e21_V_per_m2": -54.1, "asymmetry": 0.33, "Vzz_axis": "towards a neighbouring Cl", "isotope": "209Bi", "quadrupole_coupling_size_MHz": 552, "highest_NQR_line_MHz": 91.2}, "Al": {"Vzz_1e21_V_per_m2": -0.8, "asymmetry": 0.49, "isotope": "27Al", "quadrupole_coupling_size_MHz": 2.83, "highest_NQR_line_MHz": 0.812}, "Cl1": {"Vzz_1e21_V_per_m2": 19.4, "asymmetry": 0.05, "isotope": "35Cl", "quadrupole_coupling_size_MHz": 38.2, "highest_NQR_line_MHz": 19.1}, "Cl2": {"Vzz_1e21_V_per_m2": -11.5, "asymmetry": 0.72, "isotope": "35Cl", "quadrupole_coupling_size_MHz": 22.7, "highest_NQR_line_MHz": 12.3}, "Cl3": {"Vzz_1e21_V_per_m2": -9.69, "asymmetry": 1.0, "isotope": "35Cl", "quadrupole_coupling_size_MHz": 19.1, "highest_NQR_line_MHz": 11.1}, "Cl4": {"Vzz_1e21_V_per_m2": 10.3, "asymmetry": 0.86, "isotope": "35Cl", "quadrupole_coupling_size_MHz": 20.3, "highest_NQR_line_MHz": 11.3}, "Cl5": {"Vzz_1e21_V_per_m2": 9.99, "asymmetry": 0.67, "isotope": "35Cl", "quadrupole_coupling_size_MHz": 19.7, "highest_NQR_line_MHz": 10.6}, "Cl6": {"Vzz_1e21_V_per_m2": 10.5, "asymmetry": 0.35, "isotope": "35Cl", "quadrupole_coupling_size_MHz": 20.7, "highest_NQR_line_MHz": 10.6}}}, "ground_state": {"method": "r²SCAN+rVV10", "program": "dft", "energy_above_hull_meV_per_atom": 12, "magnetic_order": "none"}, "notes_on_the_results": {"notes": ["By Löwdin's projections, Bi's p orbital along the axis of Vzz holds 0.66 electrons, and the two across it 0.58 each on average. These counts move charge from anions to cations, so they compare only between sites with like neighbours, and to about 0.03 electron. In our tests an imbalance of under 0.2 electron followed the gradient poorly.", "Where the asymmetry is near 1, Vzz's sign and axis say little."]}, "run_times": {"this_property": ["r²SCAN+rVV10 single point with electric field gradients (32 atoms, 54 k-points, 800 eV cutoff): 80 s on 16 vCPUs (AMD EPYC).", "r²SCAN+rVV10 single point (32 atoms, 54 k-points): 36 s on 16 vCPUs (AMD EPYC).", "Together these used 31 vCPU-minutes."]}}